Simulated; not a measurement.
{"formula": "TiCl3", "space_group": "C2/c", "property": "a calculation that gave no result", "of": {"calculation": "magnetocrystalline anisotropy", "settings": {"functional": "r2SCAN", "self-consistent": false}}, "method": {"name": "magnetocrystalline anisotropy, for the crystal as relaxed in r²SCAN+U+rVV10 (U = 1.4 eV on Ti)", "program": "dft"}, "notes": ["The remaining notes are on the crystal's structure and ground state.", "In our tests on five chlorides and bromides, the gap in r²SCAN with a U was up to 1.5 eV too narrow.", "r²SCAN+U+rVV10 can choose the wrong magnetic order, or give one to a crystal that really has none.", "A U can give moments to a compound with one d electron that really has none, as it does the metal SrVO₃, and VO₂, whose ions really pair.", "With a U, an order of the d orbitals can distort a crystal far more than it really does."], "caution": "The crystal's structure or ground state is in some doubt; see the notes after the results.", "structure": {"cell": {"a": 6.107, "b": 10.847, "c": 11.642, "beta": 90.56}, "sites": [["Ti", "4e", 0, 0.0062, 0.25], ["Ti", "4e", 0, 0.328, 0.25], ["Cl", "8f", 0.149, 0.1673, 0.1291], ["Cl", "8f", 0.181, 0.1564, 0.6315], ["Cl", "8f", 0.1806, 0.4907, 0.1317]], "relaxed_in": "r²SCAN+U+rVV10 (U = 1.4 eV on Ti)", "starting_structure": "a measured one from the Crystallography Open Database"}, "ground_state": {"method": "r²SCAN+U+rVV10", "program": "dft", "energy_above_hull_meV_per_atom": 0, "magnetic_order": "antiferromagnetic", "kind_of_order_is_decided_in_this_method": false}, "notes_on_the_results": {"notes": ["The anisotropy is not settled, since second variation couldn't be solved, and self-consistent runs alone aren't made for an order of so low a symmetry. The finest k-mesh has 24 points, with a smearing of 0.05 eV.", "The remaining notes are on the crystal's structure and ground state.", "The crystal's relaxation began in space group P-31c with 16 atoms in the primitive cell, and didn't keep that symmetry.", "The magnetic order is undecided, since the lowest states are too close to rank with confidence."]}, "run_times": {"this_calculation": ["r²SCAN single point with force-theorem magnetic anisotropy, stopped by an error (32 atoms, 16 k-points, spin-polarised): 97 s on 16 vCPUs (AMD EPYC).", "r²SCAN single point, 2 runs (32 atoms, spin-polarised): 39 s (16 k-points) and 43 s (24 k-points) on 16 vCPUs (AMD EPYC).", "pymatgen, Ewald sums of magnetic dipoles: 1 s on 4 vCPUs (AMD EPYC).", "Together these used 48 vCPU-minutes."]}}